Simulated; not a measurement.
{"formula": "RhF3", "space_group": "R-3c", "property": "doping limits", "method": {"name": "r²SCAN supercells of the charged native defects, at one k-point, corrected for their size, and set against HSE06's band edges", "program": "VASP 6.6.1, with our DFT code for the band edges and the permittivity, and pydefect 0.10.1 for the correction", "known_error": "Where two crystals' limits differed by 0.75 eV or more, the one with the lower value had reached the higher measured carrier density in 26 of 26 p-type pairs, mostly against three oxides, and 36 of 47 n-type ones, and in wide gaps the limits can be too hopeful by 0.7 eV or more."}, "notes": ["The limits are from vacancies of Rh and F; interstitial Rh and F; the antisites F on Rh and Rh on F. Net charges are in brackets, with any spin. With its electrons paired, each is taken at its usual charges, or, if it has none, at growing charges of both signs, up to one that is too great for it, and beyond 4 only as far as its ions' full charges lead. Unpaired electrons are tried where one of those states has a level for them. A listed state needn't be the defect's stable one anywhere in the gap, and at a high charge may include carriers that the host traps beside it. The supercell has 64 atoms, and its images lie 9.8 Å apart. There, at one mean-value k-point, away from Γ, VASP relaxed 44 defect structures with PBEsol, and then, with r²SCAN, each defect's best at each charge that it held. A relaxation stops, often at its first step in the second functional, once it is predicted to gain under 4 meV more in the first or 8 meV in the second, and that gain is counted. One that runs out of steps may have up to 50 meV left. The size correction (after Kumagai and Oba) uses a static permittivity of 6.4 to 7.3 by axis.", "A limit is the Fermi level at which the first of these native defects costs nothing, and says nothing of whether a dopant dissolves or is shallow. The growth may be as rich in F as the element is at 0 K, and isn't limited by the hot gas.", "The remaining notes are on the crystal's structure and ground state.", "In our tests on compounds of Rh, Ir, Pd, Pt or Au with oxygen or a halogen, the gap in r²SCAN was typically 30 to 50% narrower than HSE06's, which may itself be too wide."], "structure": {"cell": {"a": 4.884, "c": 13.603}, "sites": [["Rh", "6b", 0, 0, 0], ["F", "18e", 0.3344, 0, 0.25]], "relaxed_in": "r²SCAN", "starting_structure": "a measured one from the Crystallography Open Database"}, "values": {"host_band_gap_eV": 3.15, "p_type_limit_above_valence_band_eV": null, "n_type_limit_below_conduction_band_eV": -0.73, "growth_for_these_limits": "the best for each doping"}, "ground_state": {"method": "r²SCAN", "program": "our DFT code", "energy_above_hull_meV_per_atom": 0, "magnetic_order": "none"}, "notes_on_the_results": {"notes": ["Aligned by the mean electrostatic potential, HSE06's valence-band top lies 1.29 eV below r²SCAN's, and its conduction-band bottom 0.55 eV above r²SCAN's, whose gap is 1.31 eV with the supercell's settings. In compounds of Rh, HSE06's gap may err either way, and the limits with it, which we haven't checked. The chemical potentials are bounded by the crystal's competing phases, calculated in our DFT code with r²SCAN at 0 K. Any lower form of its own formula is ignored.", "p-type limit: not settled, since the atoms didn't settle around interstitial F (+), which might pin first. The structures that did settle put it at −1.83 eV or more, counted from the valence-band top into the gap. Only with the Fermi level at that value would interstitial Rh (3+) cost nothing. This is with chemical potentials, counted from the elements at 0 K, of −4.29 eV for Rh and −0.98 eV for F, in equilibrium with solid RhF₄ (structure by analogy). The limit depends on how stable solid RhF₄ really is, for which only a predicted structure was used.", "In that growth, with the Fermi level at the valence-band top, the formation energies, in the order in which the donors would pin it, are 5.50 eV for interstitial Rh (3+), 5.68 eV for interstitial Rh (2+, spin 1/2), 6.49 eV for Rh on F (2+) and 6.95 eV for Rh on F (+, spin 1/2). Interstitial Rh (3+) has 6 F at 1.99 to 2.04 Å.", "n-type limit: −0.73 eV, counted from the conduction-band bottom into the gap, and so inside the band. Only with the Fermi level there would the F vacancy (−) and the Rh vacancy (3−) cost nothing. This is in the growth that favours n-type doping most, with chemical potentials, counted from the elements at 0 K, of −0.01 eV for Rh and −2.41 eV for F.", "In that growth, with the Fermi level at the conduction-band bottom, the formation energies, in the order in which the acceptors would pin it, are 0.73 eV for the F vacancy (−), 2.18 eV for the Rh vacancy (3−), 2.75 eV for the Rh vacancy (2−, spin 1/2), 3.46 eV for Rh on F (2−, spin 1), 7.61 eV for F on Rh (4−), 6.11 eV for F on Rh (3−, spin 1/2), 2.73 eV for interstitial F (−), 3.05 eV for Rh on F (−, spin 1/2), 6.37 eV for F on Rh (2−, spin 1) and 7.37 eV for F on Rh (−, spin 3/2). Where a defect costs more at a greater charge, by these energies it never takes that charge with the Fermi level in the gap. Around the F vacancy (−), its 2 nearest Rh (at first 1.98 Å away) move about 0.3 Å inwards.", "The F vacancy (+), F on Rh (2+), F on Rh (+), Rh on F (4+) and Rh on F (3+) are left out, since each doesn't hold that charge here, and takes electrons from the valence band or from distant atoms. Rh on F (4−) and Rh on F (3−) are left out, since each doesn't hold that charge here, and gives electrons to the conduction band or to distant atoms. Whether a defect holds a charge was tested only in PBEsol or r²SCAN, so a state that is left out might be held with the Fermi level between r²SCAN's band edge and HSE06's. The n-type limit lies beyond r²SCAN's own band edge, so such a state could pin the Fermi level sooner. A hole or an electron in a wide orbital that is made of a band's own states is taken to move with that band's edge from r²SCAN to HSE06. The formation energies above include that change, which is 1.10 eV for Rh on F (2−, spin 1) and 0.55 eV for Rh on F (−, spin 1/2). Far inside a band, a charge state that wasn't calculated can form first. So may one that the defect doesn't hold at the band's edge. Such a limit can therefore be too hopeful, by up to about 1 eV."]}, "run_times": {"this_property": ["Our DFT code, r²SCAN single point (8 atoms, 100 k-points): 7 s on 4 vCPUs (AMD EPYC).", "Our DFT code, HSE06 single point with band energies (8 atoms, 196 k-points, bands at 3 k-points): 42 s on 16 vCPUs (AMD EPYC).", "Our DFT code, r²SCAN single point with band energies (8 atoms, 6×6×6 k-mesh, bands at 4 k-points): 7 s on 4 vCPUs (AMD EPYC).", "Our DFT code, r²SCAN DFPT Γ-point phonons, permittivity and Born charges with their ground state (8 atoms, 196 k-points, further k-points of its own for the field's response): 19 s on 16 vCPUs (AMD EPYC).", "pydefect, finite-size charge corrections, 63 runs: 2 to 3 s each on 4 vCPUs, summing to 2.1 min.", "Its runs, timed or not, include those on the perfect crystal, and any on an element, but not those behind its hull of competing phases."]}}